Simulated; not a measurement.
{"formula": "CuSnF5", "space_group": "C2/c", "property": "Mössbauer parameters", "of": {"nucleus": "119Sn"}, "method": {"name": "r²SCAN", "program": "dft", "known_error": "In our tests its isomer shifts missed 27 measured ones by 0.12 mm/s on average, and its splittings were typically a quarter off, and too large for tin(II)."}, "notes": ["The parameters are for atoms at rest. Velocities are for the γ ray of 23.87 keV. The splitting has the sign of eQVzz, for the excited level's tabulated quadrupole moment Q of −132 mb (Stone, IAEA, INDC(NDS)-0833, 2021).", "The isomer shift is against CaSnO₃ or SnO₂, from the density at the nucleus by a straight line that is fitted to the measured shifts of 27 sites. How well it ranks similar crystals hasn't been tested.", "Spin–orbit coupling is left out, which can move the gradients at and beside Sn. In our tests it moved some heavy elements' by next to nothing, and Bi's in Bi₂Se₃ by over half.", "The remaining notes are on the crystal's structure and ground state.", "r²SCAN puts Cu's and Ag's filled d levels too high, so such a compound's gap is typically 1 to 2 eV too narrow, and can close."], "values": {"sites": {"Sn": {"isomer_shift_mm_per_s": 0.17, "quadrupole_splitting_mm_per_s": -1.31, "Vzz_1e21_V_per_m2": 15.1, "asymmetry": 0.52, "Vzz_axis": "towards a neighbouring F"}}}, "structure": {"cell": {"a": 8.682, "b": 6.69, "c": 8.032, "beta": 117.47}, "sites": [["Cu", "4e", 0, 0.503, 0.25], ["Sn", "4a", 0, 0, 0], ["F", "4e", 0, 0.9272, 0.25], ["F", "8f", 0.0408, 0.2813, 0.4671], ["F", "8f", 0.2479, 0.4447, 0.8627]], "relaxed_in": "r²SCAN", "starting_structure": "a calculated one from the Alexandria database"}, "ground_state": {"method": "r²SCAN", "program": "dft", "energy_above_hull_meV_per_atom": 95, "magnetic_order": "none"}, "notes_on_the_results": {"notes": ["By Löwdin's projections, Sn's valence shell holds 0.80 s and 1.16 p electrons, of which the p orbital along the axis of Vzz holds 0.39 electrons, and the two across it 0.39 each on average. These counts move charge from anions to cations, so they compare only between sites with like neighbours, and to about 0.03 electron. In our tests an imbalance of under 0.2 electron followed the gradient poorly. In a few test crystals an s electron was worth about +3.6 mm/s of shift, and a p electron −0.4."]}, "run_times": {"this_property": ["r²SCAN single point with electric field gradients, 2 runs (14 atoms): 16 s (486 k-points) and 21 s (1,024 k-points) on 16 vCPUs (AMD EPYC).", "r²SCAN single point (14 atoms, 486 k-points): 22 s on 16 vCPUs (AMD EPYC).", "Together these used 16 vCPU-minutes."]}}